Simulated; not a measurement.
{"material": "amorphous SiO₂/largely crystalline HfO₂ with an oxide layer of 50% Be and 50% C, at 3.6×10¹⁴ cations/cm²", "family": "thinner and thicker dipole layers between amorphous silica and largely crystalline hafnia", "design": {"dopant": "Be", "codopant": "C", "share": 50, "cations": 4}, "added_cations_1e14_per_cm2": {"Be": 1.81, "C": 1.81}, "method": "Learned potentials made this structure. NEP89 quenched the two films, and PET-MAD relaxed them, and then, with every mass set to 25 u, melted the middle of the stack at 5000 K, held it at 3200 K for 4.5 ps, cooled it to 1400 K in 9 ps and then to 100 K, and relaxed it. r²SCAN at 500 eV (PAW, Γ point, dipole correction) then relaxed it for up to 12 steps, towards 0.12 eV/Å. Atoms tagged 0 stayed where the potentials put them, and those tagged 2 moved as one body. The undoped stacks' and crystalline oxides' values were calculated beforehand in the DFT code, with the same PAW files. A threshold shift is the vacuum step of a blank, which is the same stack with a layer of HfO₂, less this stack's. In trials with C alone, at eight cations a cell, no chain of bonds joined the silica to the hafnia in 12 of 16 cells. The shift of such a cell is that of two separate faces with the oxide between them, and not of a bonded gate stack. About half of the carbon was free CO₂. The blank's layer has as many cations as this one. What HSE06 adds to the blank is taken from a blank with eight. No cell was tested for whether bonds still join the silica to the hafnia.", "check_against_measurements": "At this dose the method failed its check. With La, Al and Y, mean shifts from the blank were 0.165 V off, where predicting no shift gives 0.166, though the three came out in the measured order. From the stack with no layer, which wasn't the check's zero, they were 0.05 V off. The measured values were interpolated or scaled from other doses, and the other elements and quantities are unchecked at this one. No measured shift was compared for Be. No measured shift was compared for C.", "limits": "There is no silicon channel, gate metal or fixed charge, and the layer was put at the interface by hand. The potentials have no explicit long-range electrostatics. PET-MAD's energies favour large dipoles more than r²SCAN's do, so it probably exaggerates differences between layers. The slab's free faces can set its gap. The melt's height is fixed by an assumed volume for each oxide, which the added thickness mostly repeats.", "note": "This is one small glass. Its step scatters from glass to glass by 0.6 to 1.2 V, depending on the layer, so only the mean of many is a prediction. A state's shares are as the DFT code divides it among the atoms, and another division would give other shares.", "zero_of_the_shifts": "The blank only adds HfO₂ to HfO₂, which should shift nothing, yet its vacuum step lies 0.21 ± 0.05 V from that of the stack with no layer, for an unknown cause. So the zero of these shifts is unsure by about that much, and those from the blank were mostly more negative than the measured ones. This layer's mean shift is negative from the blank and positive from the stack with no layer, so the calculation doesn't show which way it moves a threshold.", "threshold_shift_of_all_cells_V": {"mean": -0.078, "standard_error": 0.097, "cells": 120, "mean_from_the_stack_with_no_layer": 0.145}, "r2SCAN": {"vacuum_step_hafnia_less_silica_eV": 0.915, "slab_gap_eV": 3.283, "highest_filled_state_shares": {"O": 0.95, "Si": 0.0, "Hf": 0.05, "Be": 0.0, "C": 0.0}, "lowest_empty_state_shares": {"O": 0.72, "Si": 0.27, "Hf": 0.01, "Be": 0.0, "C": 0.0}, "threshold_shift_V": -1.722, "largest_force_left_eV_per_angstrom": 0.067, "dopants": {"Be": {"effective_coordination_number": 3.28, "oxygen_bond_angstrom": 1.601, "share_of_its_oxygens_on_Si": 0.0, "share_of_its_oxygens_on_Hf": 1.0}, "C": {"effective_coordination_number": 2.94, "oxygen_bond_angstrom": 1.283, "share_of_its_oxygens_on_Si": 0.0, "share_of_its_oxygens_on_Hf": 1.0}}, "Si_O_Si_bridges": 48, "oxygens_on_one_Si": 0, "O_O_bonds": 0}, "HSE06_on_that_structure": {"vacuum_step_hafnia_less_silica_eV": 0.911, "slab_gap_eV": 4.165}, "structure_from_the_learned_potentials": {"cell_angstrom": [10.5, 10.5, 28.0], "elements": "O Si Si O O Si Si O O Si O O Si O O O O O Si O O O O O O O O O Si O O Si O O O Si Si O O O Si O O O Si O O Si O O Si Si Si O Si O O O O Si O O Si Si Si O Si Si O O O O Hf Hf O Hf Hf O O O Hf Hf O O O O O O O O O O Hf O O O Hf Hf Hf O O O O O O Hf O Hf O O O O O O O O O Hf Hf Hf O O O Hf O O O Hf O O Hf Hf Hf O O Hf O O Hf O O Hf O Hf Be C O O O O O O Be C", "tags": "1000101111101001001100001010101011101111000010000101110001101010001001101211121122121222121222211212211122211212112222212111111212112122221111221111111111", "positions_angstrom": [[10.312, 0.074, 10.11], [2.773, 7.508, 6.192], [5.548, 6.995, 6.996], [3.584, 1.217, 7.937], [2.615, 1.347, 10.334], [3.217, 6.475, 8.702], [10.377, 5.043, 10.711], [2.896, 2.886, 12.381], [4.45, 10.104, 10.08], [4.7, 9.774, 11.666], [8.234, 2.541, 9.313], [2.497, 7.604, 7.791], [2.511, 1.37, 11.952], [8.548, 8.969, 6.034], [0.393, 4.509, 6.77], [10.415, 9.031, 12.366], [6.854, 7.806, 7.508], [10.115, 5.268, 9.133], [3.969, 1.049, 9.476], [4.494, 8.18, 11.9], [9.142, 8.653, 8.604], [6.147, 5.694, 6.234], [2.276, 0.732, 5.804], [8.913, 0.657, 7.571], [1.367, 4.47, 11.017], [10.33, 0.14, 5.427], [0.995, 0.929, 12.362], [8.212, 4.478, 7.478], [10.273, 0.035, 11.738], [4.796, 1.503, 5.654], [9.195, 4.063, 11.247], [2.027, 4.667, 6.724], [3.009, 6.799, 10.237], [8.806, 0.411, 12.257], [5.15, 2.089, 9.885], [0.05, 9.358, 9.024], [5.314, 3.696, 9.651], [3.623, 0.249, 12.538], [6.163, 10.297, 12.129], [1.979, 7.692, 12.401], [6.69, 4.342, 6.935], [7.545, 0.778, 5.31], [4.416, 7.71, 6.04], [2.776, 3.269, 6.314], [7.392, 0.643, 11.505], [5.593, 3.934, 8.077], [2.401, 5.958, 5.756], [9.656, 5.201, 7.586], [9.346, 6.672, 6.975], [7.242, 2.241, 11.725], [8.824, 0.057, 6.039], [2.902, 4.28, 11.537], [0.604, 7.816, 11.535], [0.829, 8.297, 9.996], [1.202, 10.078, 6.132], [2.55, 5.073, 8.212], [4.798, 6.534, 8.356], [10.259, 6.45, 11.514], [3.94, 4.255, 10.281], [6.364, 1.635, 6.068], [6.61, 4.319, 10.415], [6.475, 1.238, 7.65], [7.867, 3.328, 10.698], [3.366, 1.736, 6.421], [7.773, 1.135, 8.633], [0.888, 9.844, 7.722], [3.335, 7.056, 11.786], [8.456, 7.984, 7.3], [6.737, 3.186, 5.822], [3.462, 5.555, 12.422], [7.464, 0.204, 9.928], [1.851, 8.677, 5.538], [4.422, 3.587, 18.513], [4.518, 2.183, 22.264], [2.502, 10.45, 15.399], [7.981, 3.358, 18.517], [1.069, 3.563, 18.403], [2.766, 1.035, 22.688], [0.221, 10.24, 16.717], [6.242, 7.428, 18.914], [2.764, 10.101, 21.16], [6.27, 10.099, 21.159], [7.796, 4.459, 16.866], [4.517, 3.436, 20.682], [2.952, 7.268, 18.634], [6.269, 8.726, 22.629], [9.767, 8.725, 22.64], [8.028, 8.688, 20.677], [8.571, 5.575, 14.631], [2.765, 6.287, 22.689], [0.014, 7.324, 15.347], [4.517, 0.712, 20.873], [9.765, 4.846, 21.165], [8.017, 5.964, 20.869], [6.268, 1.034, 22.687], [2.745, 4.57, 19.032], [6.41, 6.066, 17.449], [4.517, 7.434, 22.26], [9.787, 5.833, 16.446], [1.009, 8.688, 20.677], [8.019, 3.438, 20.68], [9.721, 4.306, 18.986], [2.153, 8.25, 16.854], [4.27, 2.321, 14.832], [1.016, 0.715, 20.871], [2.764, 4.847, 21.167], [4.516, 5.961, 20.874], [2.221, 0.546, 17.464], [4.686, 10.343, 16.965], [6.268, 3.476, 22.635], [2.953, 10.02, 18.953], [8.019, 0.715, 20.868], [0.469, 4.274, 16.654], [6.013, 2.427, 17.707], [1.016, 3.437, 20.685], [2.763, 8.727, 22.628], [6.267, 6.286, 22.687], [8.019, 2.182, 22.262], [6.267, 4.848, 21.164], [4.506, 0.241, 14.979], [4.518, 8.686, 20.677], [5.146, 8.972, 14.463], [3.02, 2.354, 17.734], [6.786, 0.504, 17.239], [8.454, 6.792, 17.665], [9.538, 9.902, 19.027], [0.637, 1.595, 18.243], [8.018, 7.434, 22.26], [8.502, 1.534, 17.829], [9.763, 3.474, 22.638], [8.076, 8.55, 18.606], [0.936, 9.02, 15.459], [1.014, 7.435, 22.261], [6.447, 1.182, 15.367], [9.764, 6.282, 22.689], [9.767, 10.096, 21.162], [9.767, 1.031, 22.69], [1.014, 5.962, 20.873], [4.595, 8.692, 18.444], [6.287, 4.643, 19.044], [4.931, 4.628, 16.822], [5.786, 3.149, 15.603], [2.767, 3.476, 22.64], [1.016, 2.181, 22.267], [5.535, 7.817, 15.323], [7.319, 5.521, 14.667], [6.648, 4.498, 14.259], [0.946, 6.623, 17.854], [5.078, 7.552, 16.765], [6.634, 6.512, 15.221], [7.78, 9.381, 16.843], [6.317, 9.961, 19.002], [9.88, 0.558, 17.991], [1.983, 7.326, 17.824]]}, "structure_after_r2SCAN": {"cell_angstrom": [10.5, 10.5, 28.0], "elements": "O Si Si O O Si Si O O Si O O Si O O O O O Si O O O O O O O O O Si O O Si O O O Si Si O O O Si O O O Si O O Si O O Si Si Si O Si O O O O Si O O Si Si Si O Si Si O O O O Hf Hf O Hf Hf O O O Hf Hf O O O O O O O O O O Hf O O O Hf Hf Hf O O O O O O Hf O Hf O O O O O O O O O Hf Hf Hf O O O Hf O O O Hf O O Hf Hf Hf O O Hf O O Hf O O Hf O Hf Be C O O O O O O Be C", "tags": "1000101111101001001100001010101011101111000010000101110001101010001001101211121122121222121222211212211122211212112222212111111212112122221111221111111111", "positions_angstrom": [[10.277, 0.058, 10.108], [2.773, 7.508, 6.192], [5.548, 6.995, 6.996], [3.584, 1.217, 7.937], [2.571, 1.329, 10.267], [3.217, 6.475, 8.702], [10.374, 5.043, 10.714], [2.918, 2.864, 12.279], [4.445, 10.089, 10.023], [4.671, 9.71, 11.612], [8.243, 2.534, 9.308], [2.497, 7.604, 7.791], [2.462, 1.368, 11.884], [8.548, 8.969, 6.034], [0.393, 4.509, 6.77], [10.484, 9.038, 12.413], [6.854, 7.806, 7.508], [10.115, 5.268, 9.133], [3.958, 1.04, 9.473], [4.543, 8.098, 11.672], [9.142, 8.653, 8.604], [6.147, 5.694, 6.234], [2.276, 0.732, 5.804], [8.913, 0.657, 7.571], [1.359, 4.463, 10.998], [10.33, 0.14, 5.427], [0.929, 1.006, 12.287], [8.212, 4.478, 7.478], [10.25, 0.036, 11.736], [4.796, 1.503, 5.654], [9.196, 4.059, 11.24], [2.027, 4.667, 6.724], [2.928, 6.74, 10.225], [8.76, 0.292, 12.25], [5.136, 2.081, 9.891], [0.05, 9.358, 9.024], [5.315, 3.683, 9.655], [3.504, 0.153, 12.411], [6.114, 10.263, 12.084], [2.014, 7.68, 12.377], [6.69, 4.342, 6.935], [7.545, 0.778, 5.31], [4.416, 7.71, 6.04], [2.776, 3.269, 6.314], [7.359, 0.594, 11.494], [5.593, 3.934, 8.077], [2.401, 5.958, 5.756], [9.656, 5.201, 7.586], [9.346, 6.672, 6.975], [7.271, 2.194, 11.713], [8.824, 0.057, 6.039], [2.9, 4.276, 11.496], [0.638, 7.81, 11.533], [0.837, 8.318, 10.002], [1.202, 10.078, 6.132], [2.55, 5.073, 8.212], [4.798, 6.534, 8.356], [10.266, 6.464, 11.498], [3.94, 4.27, 10.237], [6.364, 1.635, 6.068], [6.615, 4.29, 10.417], [6.475, 1.238, 7.65], [7.874, 3.306, 10.709], [3.366, 1.736, 6.421], [7.773, 1.135, 8.633], [0.888, 9.844, 7.722], [3.354, 7.019, 11.757], [8.456, 7.984, 7.3], [6.737, 3.186, 5.822], [3.468, 5.529, 12.397], [7.454, 0.186, 9.905], [1.851, 8.677, 5.538], [3.683, 3.248, 18.198], [3.782, 1.819, 21.929], [1.849, 10.175, 15.056], [7.242, 3.02, 18.2], [0.346, 3.195, 18.08], [2.031, 0.671, 22.353], [-0.538, 9.954, 16.278], [5.527, 7.055, 18.576], [2.029, 9.736, 20.826], [5.534, 9.735, 20.824], [6.91, 3.995, 16.489], [3.782, 3.072, 20.347], [2.219, 6.972, 18.259], [5.534, 8.362, 22.294], [9.032, 8.361, 22.305], [7.293, 8.324, 20.342], [7.925, 5.296, 14.371], [2.03, 5.923, 22.354], [-0.505, 7.033, 14.895], [3.782, 0.347, 20.538], [9.029, 4.481, 20.83], [7.281, 5.6, 20.534], [5.533, 0.67, 22.352], [2.001, 4.23, 18.69], [5.669, 5.718, 17.098], [3.781, 7.07, 21.926], [9.246, 5.645, 16.095], [0.274, 8.324, 20.342], [7.284, 3.074, 20.345], [8.989, 3.942, 18.629], [1.454, 8.098, 16.542], [3.639, 2.022, 14.652], [0.281, 0.351, 20.537], [2.028, 4.483, 20.832], [3.78, 5.597, 20.539], [1.504, 0.191, 17.156], [3.997, 10.021, 16.709], [5.533, 3.112, 22.3], [2.236, 9.681, 18.644], [7.284, 0.35, 20.534], [-0.172, 4.029, 16.341], [5.276, 2.051, 17.473], [0.281, 3.072, 20.35], [2.027, 8.363, 22.294], [5.532, 5.922, 22.353], [7.284, 1.817, 21.928], [5.532, 4.484, 20.829], [3.876, -0.014, 14.773], [3.783, 8.322, 20.342], [4.597, 8.75, 14.158], [2.297, 1.988, 17.439], [6.122, 0.16, 16.986], [7.746, 6.392, 17.269], [8.809, 9.531, 18.643], [-0.083, 1.226, 17.908], [7.283, 7.07, 21.925], [7.809, 1.203, 17.51], [9.027, 3.11, 22.304], [7.368, 8.148, 18.274], [0.28, 8.806, 15.026], [0.278, 7.071, 21.927], [5.833, 0.885, 15.123], [9.028, 5.918, 22.354], [9.032, 9.732, 20.828], [9.032, 0.666, 22.355], [0.279, 5.598, 20.538], [3.891, 8.364, 18.126], [5.556, 4.315, 18.715], [4.194, 4.289, 16.509], [5.216, 2.861, 15.38], [2.031, 3.112, 22.305], [0.281, 1.817, 21.932], [4.948, 7.581, 15.041], [6.671, 5.23, 14.36], [6.027, 4.193, 13.943], [0.166, 6.507, 17.491], [4.369, 7.247, 16.418], [5.959, 6.219, 14.873], [6.978, 8.967, 16.519], [5.614, 9.588, 18.693], [9.168, 0.209, 17.631], [1.256, 7.146, 17.467]]}, "run_times": ["melt and quench of 2 cells with the learned potential PET-MAD, 64 runs (154 atoms): 2,190 to 4,213 s each on 4 vCPUs (AMD EPYC, Intel Xeon).", "r²SCAN relaxation, 121 runs (154 atoms): 111 to 4,008 s each on 16 vCPUs (AMD EPYC, Intel Xeon).", "HSE06 single point, 4 runs (154 atoms): 328 to 388 s each on 16 vCPUs (AMD EPYC)."]}